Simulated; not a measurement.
{"material": "YAu on ZnTe(001)", "family": "metallic compounds on III–V and II–VI semiconductors", "design": {"semiconductor": "ZnTe", "face": "(001)", "contact": "YAu"}, "name": "YAu on ZnTe(001)", "semiconductor": "ZnTe", "semiconductor_face": "(001)", "contact": "YAu", "contact_structure": "relaxed from COD 1510318", "contact_space_group": "Pm-3m", "spin": "none, so any magnetic order is left out", "terminating_element": null, "segregated_element": null, "method": "Periodic cells of alternating semiconductor and contact, each with two interfaces and its own orientation of the contact, which takes the strain. The learned potential PET-MAD chose each cell's endings and arrangement. Our DFT code then relaxed all but the semiconductor's middle in r²SCAN (PAW, 480 eV). A barrier joins r²SCAN's Fermi level to the bulk's HSE06 band edges through the electrostatic potential in that middle, with spin–orbit coupling in the valence edge. It and the interface energy are means of the cell's two interfaces. The interface energy is against the bulk semiconductor and the strained contact, whose strain energy is the learned potential's, at the chemical potentials given, which are in the middle of any range that is left free, and against the pure element for any added atoms. That with no reservoir has each cell at the potentials that favour it least, of those that the two crystals allow. A relaxation has settled once its forces are under 0.12 eV/Å and the next step promises under 0.03 eV, or once they are under 0.35 eV/Å and two steps have gained under 0.03 eV.", "check_against_measurements": {"summary": "This method failed its comparison with measurements on such contacts. Against 47 published barriers of cleanly laid contacts on III–V crystals, nearly all pure metals and two on an antimony-covered face, it was 0.30 eV off (root mean square), and 0.19 eV too low on average. The difference between two contacts on one crystal was 0.22 eV off, which is worse than the 0.17 eV of predicting none, though the difference between two semiconductors under one metal did beat that. These compounds, the ordered alloys and interface energies are unchecked. So these values are this method's, and aren't known to be a real contact's.", "properties": {}}, "notes": ["every interface is clean and at 0 K; the search lets the outer 3 to 4 Å of each crystal mix, which for a reactive metal can take up most or all of the contact, as that may be only 11 Å thick", "the search is short and can miss the lowest arrangement, and the barriers have no image lowering or band bending", "the k-mesh is shifted to leave out the zone's centre, so states at a band's very edge aren't sampled; a negative barrier means that the Fermi level lies in the band, and its size is rough", "VASP supplied the band edges' small steps from the k-mesh to the true extrema, and the spin–orbit shift", "the comparison with measurements above has no II–VI crystal; in a separate one, electron barriers on ZnS, ZnTe and CdTe were nearly 0.4 eV too low"], "caution": "Some of these results are doubtful; see the notes after them.", "electron_barrier_eV": 0.74, "hole_barrier_eV": 1.22, "hse06_band_gap_eV": 1.96, "interface_energy_J_per_m2": -0.3, "interface_energy_with_no_reservoir_J_per_m2": 0.24, "values_are": "means over the cells", "cells_without_a_result": 0, "barrier_standard_error_eV": 0.16, "barrier_standard_error_is": "from these cells' scatter", "chemical_potentials_against_the_elements_eV": {"Zn": -0.57, "Te": -0.57, "Y": -0.94, "Au": -0.94}, "cells": [{"contact_face": "(111)", "contact_strains_percent": [2.4, -1.5], "area_angstrom2": 112.2, "formula": "Au30Te57Y35Zn47", "electron_barrier_eV": 0.6, "hole_barrier_eV": 1.36, "interface_energy_J_per_m2": -0.39, "rough_electron_barriers_at_the_semiconductors_upper_and_lower_faces_from_the_field_in_its_middle_eV": [0.82, 0.39], "k_mesh": [4, 2, 1], "largest_force_eV_per_angstrom": 0.067, "relaxation_settled": true, "thickest_mixed_layer_angstrom": 3.9, "contact_atoms": 65, "contact_atoms_over_3.6_angstrom_from_the_semiconductors": 29, "structure_from_the_learned_potential": {"lattice_angstrom": [[-8.647, 0.0, 0.0], [-4.324, -12.971, 0.0], [3.815, -0.544, 40.779]], "species": ["Au", "Au", "Au", "Au", "Au", "Au", "Y", "Y", "Y", "Au", "Y", "Zn", "Au", "Au", "Te", "Te", "Au", "Te", "Te", "Te", "Te", "Te", "Te", "Y", "Y", "Y", "Y", "Y", "Y", "Zn", "Zn", "Zn", "Zn", "Zn", "Te", "Te", "Te", "Te", "Te", "Te", "Zn", "Zn", "Zn", "Zn", "Zn", "Zn", "Te", "Te", "Te", "Te", "Te", "Te", "Zn", "Zn", "Zn", "Zn", "Zn", "Zn", "Te", "Te", "Te", "Te", "Te", "Te", "Zn", "Zn", "Zn", "Zn", "Zn", "Zn", "Te", "Te", "Te", "Te", "Te", "Te", "Zn", "Zn", "Zn", "Zn", "Zn", "Zn", "Te", "Te", "Te", "Te", "Te", "Te", "Zn", "Zn", "Zn", "Zn", "Zn", "Zn", "Te", "Te", "Te", "Te", "Te", "Te", "Zn", "Zn", "Zn", "Zn", "Zn", "Zn", "Te", "Te", "Te", "Te", "Te", "Te", "Zn", "Zn", "Zn", "Y", "Y", "Te", "Y", "Te", "Te", "Te", "Te", "Zn", "Te", "Y", "Te", "Y", "Zn", "Au", "Au", "Au", "Au", "Au", "Y", "Y", "Y", "Y", "Y", "Au", "Au", "Au", "Au", "Au", "Y", "Y", "Y", "Y", "Y", "Au", "Au", "Au", "Au", "Au", "Y", "Y", "Y", "Y", "Y", "Au", "Au", "Au", "Au", "Au", "Y", "Y", "Y", "Y", "Y"], "cartesian_positions_angstrom": [[-9.945, -7.887, -18.546], [-5.244, -11.084, -18.445], [-1.508, -2.659, -18.66], [-4.71, -5.366, -18.12], [-5.287, 0.159, -18.496], [-6.922, -3.47, -18.028], [-11.381, -10.778, -16.838], [-2.375, -0.445, -16.838], [-2.49, -6.31, -16.436], [-3.497, -3.294, -16.55], [-7.049, -6.426, -16.758], [-5.629, -1.626, -16.548], [-8.167, -0.497, -16.107], [-9.142, -4.243, -16.402], [-4.774, -8.601, -16.091], [-8.976, -8.734, -15.901], [-8.99, -12.192, -15.704], [-6.59, -2.256, -13.94], [-2.402, -2.165, -13.959], [-6.839, -10.954, -13.615], [-10.981, -10.898, -13.643], [-2.58, -6.46, -13.392], [-6.558, -6.368, -13.692], [-8.93, -4.35, -13.338], [-0.196, -0.114, -12.982], [-4.608, -8.802, -12.947], [-8.856, -8.416, -12.737], [-4.597, -0.219, -12.783], [-4.549, -4.202, -12.547], [-5.706, -10.892, -11.095], [-8.022, -2.326, -11.201], [-11.903, -10.868, -10.932], [-3.417, -2.126, -10.943], [-8.185, -6.16, -11.003], [-10.782, -8.625, -10.124], [-6.512, -8.536, -10.158], [-2.243, -4.384, -10.075], [-6.441, -0.114, -10.06], [-6.432, -4.282, -9.993], [-2.145, -0.05, -9.838], [-8.688, -8.675, -8.448], [-4.325, -8.593, -8.472], [-8.745, -4.305, -8.431], [-4.278, -4.332, -8.358], [-8.58, -0.029, -8.323], [-8.691, -12.95, -8.319], [-8.65, -6.49, -6.947], [-8.637, -2.19, -6.882], [-4.328, -6.5, -6.898], [-4.329, -2.163, -6.875], [-8.65, -10.78, -6.894], [-4.316, -10.77, -6.938], [-6.486, -10.809, -5.35], [-6.486, -6.486, -5.35], [-10.809, -10.809, -5.35], [-2.162, -6.486, -5.35], [-2.162, -2.162, -5.35], [-6.486, -2.162, -5.35], [-6.486, -8.647, -3.822], [-6.486, -4.324, -3.822], [-10.809, -8.647, -3.822], [-2.162, -4.324, -3.822], [-2.162, 0.0, -3.822], [-6.486, 0.0, -3.822], [-4.324, -12.971, -2.293], [-4.324, -8.647, -2.293], [-8.647, -12.971, -2.293], [-8.647, -8.647, -2.293], [-8.647, -4.324, -2.293], [-4.324, -4.324, -2.293], [-4.324, -10.809, -0.764], [-4.324, -6.486, -0.764], [-8.647, -10.809, -0.764], [-8.647, -6.486, -0.764], [-8.647, -2.162, -0.764], [-4.324, -2.162, -0.764], [-6.486, -2.162, 0.764], [-10.809, -10.809, 0.764], [-2.162, -2.162, 0.764], [-6.486, -10.809, 0.764], [-6.486, -6.486, 0.764], [-2.162, -6.486, 0.764], [-6.486, 0.0, 2.293], [-10.809, -8.647, 2.293], [-2.162, 0.0, 2.293], [-6.486, -8.647, 2.293], [-6.486, -4.324, 2.293], [-2.162, -4.324, 2.293], [-4.324, -4.324, 3.822], [-8.647, -12.971, 3.822], [-8.647, -4.324, 3.822], [-4.324, -12.971, 3.822], [-4.324, -8.647, 3.822], [-8.647, -8.647, 3.822], [-4.324, -2.162, 5.35], [-8.647, -10.809, 5.35], [-8.647, -2.162, 5.35], [-4.324, -10.809, 5.35], [-4.324, -6.486, 5.35], [-8.647, -6.486, 5.35], [-10.815, -6.559, 6.875], [-2.144, -2.232, 6.86], [-6.484, -6.4, 6.872], [-6.49, -2.242, 6.803], [-10.823, -10.748, 6.875], [-6.476, -10.73, 6.865], [-6.744, -4.276, 8.392], [-6.486, -0.034, 8.293], [-2.021, 0.002, 8.316], [-1.966, -4.421, 8.448], [-6.564, -8.587, 8.52], [-10.926, -8.664, 8.586], [-4.381, -4.149, 9.269], [-8.6, -12.929, 9.606], [-8.537, -0.24, 9.887], [-8.708, -8.382, 10.688], [-4.513, -8.497, 10.781], [-3.977, -2.115, 11.126], [-2.06, -4.603, 11.629], [-5.032, -5.594, 11.575], [-8.555, -2.367, 11.522], [-8.484, -11.244, 11.576], [-4.117, -11.326, 11.809], [-7.912, -5.668, 11.732], [-10.925, -7.802, 12.763], [-2.019, -0.415, 12.808], [-6.583, -8.432, 13.202], [-6.015, -3.021, 13.149], [-10.321, -11.502, 13.639], [-10.347, -5.27, 14.415], [-3.211, -2.835, 14.275], [-7.528, -5.429, 14.388], [-7.467, -0.553, 14.497], [-7.749, -11.18, 14.61], [-4.582, -6.281, 14.818], [-4.656, -10.582, 14.796], [-9.062, -8.323, 15.165], [-8.844, -2.961, 15.334], [-4.697, -0.666, 15.611], [-1.594, -0.274, 15.776], [-10.442, -10.785, 16.218], [-5.824, -3.69, 16.046], [-6.104, -8.408, 16.552], [-10.586, -6.36, 16.908], [-7.363, -11.023, 17.436], [-3.339, -8.72, 17.681], [-7.616, -5.826, 17.341], [-3.121, -3.578, 17.06], [-7.731, -0.104, 17.354], [-9.006, -8.519, 18.272], [-4.683, -5.888, 18.237], [-9.152, -3.41, 18.416], [-4.602, -0.604, 18.572], [-4.683, -10.997, 19.144], [-1.717, -0.721, 19.324], [-10.214, -11.147, 19.517], [-6.315, -8.428, 19.467], [-10.532, -6.021, 19.74], [-6.251, -3.041, 19.072], [-7.323, -11.186, 20.846], [-3.451, -8.341, 20.772], [-7.695, -5.555, 20.264], [-3.3, -3.353, 19.91], [-7.501, -0.608, 20.664], [-9.176, -3.165, 21.53], [-4.34, -1.137, 21.656], [-4.317, -10.861, 22.083], [-9.127, -8.65, 21.652], [-5.025, -5.713, 21.296]]}, "structure_relaxed_in_r2scan": {"lattice_angstrom": [[-8.647, 0.0, 0.0], [-4.324, -12.971, 0.0], [3.811, -0.559, 40.785]], "species": ["Au", "Au", "Au", "Au", "Au", "Au", "Y", "Y", "Y", "Au", "Y", "Zn", "Au", "Au", "Te", "Te", "Au", "Te", "Te", "Te", "Te", "Te", "Te", "Y", "Y", "Y", "Y", "Y", "Y", "Zn", "Zn", "Zn", "Zn", "Zn", "Te", "Te", "Te", "Te", "Te", "Te", "Zn", "Zn", "Zn", "Zn", "Zn", "Zn", "Te", "Te", "Te", "Te", "Te", "Te", "Zn", "Zn", "Zn", "Zn", "Zn", "Zn", "Te", "Te", "Te", "Te", "Te", "Te", "Zn", "Zn", "Zn", "Zn", "Zn", "Zn", "Te", "Te", "Te", "Te", "Te", "Te", "Zn", "Zn", "Zn", "Zn", "Zn", "Zn", "Te", "Te", "Te", "Te", "Te", "Te", "Zn", "Zn", "Zn", "Zn", "Zn", "Zn", "Te", "Te", "Te", "Te", "Te", "Te", "Zn", "Zn", "Zn", "Zn", "Zn", "Zn", "Te", "Te", "Te", "Te", "Te", "Te", "Zn", "Zn", "Zn", "Y", "Y", "Te", "Y", "Te", "Te", "Te", "Te", "Zn", "Te", "Y", "Te", "Y", "Zn", "Au", "Au", "Au", "Au", "Au", "Y", "Y", "Y", "Y", "Y", "Au", "Au", "Au", "Au", "Au", "Y", "Y", "Y", "Y", "Y", "Au", "Au", "Au", "Au", "Au", "Y", "Y", "Y", "Y", "Y", "Au", "Au", "Au", "Au", "Au", "Y", "Y", "Y", "Y", "Y"], "cartesian_positions_angstrom": [[-9.906, -7.839, -18.545], [-5.234, -11.064, -18.41], [-1.491, -2.633, -18.683], [-4.696, -5.379, -18.097], [-5.28, 0.154, -18.464], [-6.946, -3.469, -18.048], [-11.342, -10.837, -16.791], [-2.356, -0.42, -16.846], [-2.51, -6.347, -16.403], [-3.418, -3.307, -16.56], [-7.05, -6.45, -16.808], [-5.598, -1.748, -16.563], [-8.127, -0.616, -16.148], [-9.171, -4.264, -16.463], [-4.767, -8.649, -16.145], [-8.977, -8.745, -15.942], [-9.045, -12.385, -15.648], [-6.597, -2.228, -13.904], [-2.427, -2.129, -13.943], [-6.848, -10.931, -13.565], [-10.968, -10.862, -13.591], [-2.601, -6.456, -13.347], [-6.564, -6.359, -13.709], [-8.935, -4.354, -13.475], [-0.204, -0.127, -13.132], [-4.64, -8.779, -13.085], [-8.909, -8.409, -12.84], [-4.578, -0.187, -12.754], [-4.546, -4.155, -12.645], [-5.716, -10.848, -11.081], [-8.035, -2.274, -11.2], [-11.897, -10.841, -10.931], [-3.377, -2.152, -10.911], [-8.145, -6.197, -11.037], [-10.766, -8.613, -10.056], [-6.5, -8.509, -10.06], [-2.242, -4.405, -10.016], [-6.47, -0.104, -10.013], [-6.487, -4.273, -10.007], [-2.156, -0.042, -9.817], [-8.678, -8.698, -8.444], [-4.303, -8.566, -8.482], [-8.742, -4.31, -8.435], [-4.31, -4.329, -8.383], [-8.591, -0.03, -8.324], [-8.699, -12.922, -8.337], [-8.651, -6.497, -6.919], [-8.641, -2.197, -6.856], [-4.328, -6.484, -6.868], [-4.332, -2.153, -6.866], [-8.648, -10.782, -6.849], [-4.314, -10.762, -6.92], [-6.486, -10.809, -5.35], [-6.486, -6.486, -5.35], [-10.809, -10.809, -5.35], [-2.162, -6.486, -5.35], [-2.162, -2.162, -5.35], [-6.486, -2.162, -5.35], [-6.486, -8.647, -3.822], [-6.486, -4.324, -3.822], [-10.809, -8.647, -3.822], [-2.162, -4.324, -3.822], [-2.162, 0.0, -3.822], [-6.486, 0.0, -3.822], [-4.324, -12.971, -2.293], [-4.324, -8.647, -2.293], [-8.647, -12.971, -2.293], [-8.647, -8.647, -2.293], [-8.647, -4.324, -2.293], [-4.324, -4.324, -2.293], [-4.324, -10.809, -0.764], [-4.324, -6.486, -0.764], [-8.647, -10.809, -0.764], [-8.647, -6.486, -0.764], [-8.647, -2.162, -0.764], [-4.324, -2.162, -0.764], [-6.486, -2.162, 0.764], [-10.809, -10.809, 0.764], [-2.162, -2.162, 0.764], [-6.486, -10.809, 0.764], [-6.486, -6.486, 0.764], [-2.162, -6.486, 0.764], [-6.486, 0.0, 2.293], [-10.809, -8.647, 2.293], [-2.162, 0.0, 2.293], [-6.486, -8.647, 2.293], [-6.486, -4.324, 2.293], [-2.162, -4.324, 2.293], [-4.324, -4.324, 3.822], [-8.647, -12.971, 3.822], [-8.647, -4.324, 3.822], [-4.324, -12.971, 3.822], [-4.324, -8.647, 3.822], [-8.647, -8.647, 3.822], [-4.324, -2.162, 5.35], [-8.647, -10.809, 5.35], [-8.647, -2.162, 5.35], [-4.324, -10.809, 5.35], [-4.324, -6.486, 5.35], [-8.647, -6.486, 5.35], [-10.816, -6.544, 6.899], [-2.15, -2.225, 6.889], [-6.479, -6.404, 6.896], [-6.487, -2.237, 6.821], [-10.822, -10.738, 6.902], [-6.473, -10.723, 6.894], [-6.739, -4.275, 8.368], [-6.496, -0.022, 8.295], [-2.035, 0.014, 8.325], [-1.966, -4.403, 8.423], [-6.558, -8.585, 8.498], [-10.93, -8.645, 8.562], [-4.38, -4.155, 9.292], [-8.615, -12.915, 9.64], [-8.546, -0.235, 9.912], [-8.712, -8.349, 10.708], [-4.513, -8.481, 10.811], [-3.976, -2.123, 11.116], [-2.022, -4.608, 11.677], [-5.023, -5.592, 11.542], [-8.554, -2.356, 11.511], [-8.485, -11.22, 11.588], [-4.154, -11.309, 11.819], [-7.872, -5.642, 11.732], [-10.913, -7.751, 12.769], [-2.02, -0.436, 12.833], [-6.593, -8.387, 13.22], [-6.025, -3.02, 13.158], [-10.294, -11.55, 13.621], [-10.332, -5.249, 14.453], [-3.207, -2.816, 14.297], [-7.528, -5.398, 14.356], [-7.416, -0.565, 14.506], [-7.755, -11.208, 14.629], [-4.596, -6.281, 14.834], [-4.67, -10.594, 14.825], [-9.065, -8.354, 15.176], [-8.83, -2.949, 15.367], [-4.692, -0.678, 15.66], [-1.571, -0.269, 15.8], [-10.478, -10.798, 16.136], [-5.814, -3.742, 16.042], [-6.063, -8.414, 16.548], [-10.586, -6.422, 16.909], [-7.352, -11.026, 17.453], [-3.326, -8.771, 17.679], [-7.644, -5.845, 17.352], [-3.11, -3.642, 17.051], [-7.723, -0.063, 17.361], [-8.985, -8.557, 18.282], [-4.71, -5.907, 18.248], [-9.165, -3.432, 18.413], [-4.627, -0.598, 18.605], [-4.684, -11.012, 19.178], [-1.716, -0.72, 19.333], [-10.205, -11.14, 19.549], [-6.302, -8.441, 19.468], [-10.576, -6.031, 19.744], [-6.256, -3.051, 19.051], [-7.312, -11.188, 20.912], [-3.432, -8.369, 20.798], [-7.717, -5.552, 20.261], [-3.292, -3.35, 19.891], [-7.514, -0.599, 20.675], [-9.174, -3.166, 21.529], [-4.334, -1.125, 21.627], [-4.338, -10.878, 22.069], [-9.086, -8.644, 21.634], [-5.047, -5.707, 21.29]]}}, {"contact_face": "(110)", "contact_strains_percent": [4.5, -1.5], "area_angstrom2": 112.2, "formula": "Au34Te56Y37Zn47", "electron_barrier_eV": 0.95, "hole_barrier_eV": 1.01, "interface_energy_J_per_m2": -0.31, "rough_electron_barriers_at_the_semiconductors_upper_and_lower_faces_from_the_field_in_its_middle_eV": [1.07, 0.83], "k_mesh": [4, 2, 1], "largest_force_eV_per_angstrom": 0.058, "relaxation_settled": true, "thickest_mixed_layer_angstrom": 3.2, "contact_atoms": 71, "contact_atoms_over_3.6_angstrom_from_the_semiconductors": 44, "structure_from_the_learned_potential": {"lattice_angstrom": [[4.324, 4.324, 0.0], [-12.971, 12.971, 0.0], [-1.464, 5.672, 42.005]], "species": ["Au", "Y", "Au", "Y", "Y", "Y", "Y", "Y", "Au", "Au", "Au", "Au", "Au", "Au", "Au", "Au", "Au", "Y", "Te", "Y", "Y", "Y", "Y", "Y", "Te", "Te", "Te", "Te", "Te", "Y", "Zn", "Te", "Zn", "Zn", "Zn", "Zn", "Zn", "Te", "Te", "Te", "Te", "Te", "Te", "Zn", "Zn", "Zn", "Zn", "Zn", "Zn", "Te", "Te", "Te", "Te", "Te", "Te", "Zn", "Zn", "Zn", "Zn", "Zn", "Zn", "Te", "Te", "Te", "Te", "Te", "Te", "Zn", "Zn", "Zn", "Zn", "Zn", "Zn", "Te", "Te", "Te", "Te", "Te", "Te", "Zn", "Zn", "Zn", "Zn", "Zn", "Zn", "Te", "Te", "Te", "Te", "Te", "Te", "Zn", "Zn", "Zn", "Zn", "Zn", "Zn", "Te", "Te", "Te", "Te", "Te", "Te", "Zn", "Zn", "Zn", "Zn", "Zn", "Zn", "Te", "Te", "Te", "Te", "Te", "Te", "Zn", "Zn", "Zn", "Zn", "Zn", "Y", "Te", "Te", "Te", "Te", "Te", "Te", "Y", "Y", "Y", "Y", "Y", "Te", "Au", "Au", "Au", "Au", "Au", "Au", "Au", "Y", "Au", "Y", "Y", "Y", "Au", "Au", "Y", "Y", "Au", "Y", "Y", "Y", "Y", "Y", "Y", "Au", "Au", "Au", "Au", "Au", "Au", "Y", "Y", "Y", "Y", "Y", "Y", "Au", "Au", "Au", "Au", "Au", "Au"], "cartesian_positions_angstrom": [[-7.319, 12.171, -17.928], [-5.803, 8.154, -18.523], [-3.378, 10.097, -18.192], [-8.597, 14.789, -18.11], [0.7, 2.071, -18.093], [-2.099, 7.423, -18.268], [-2.838, 2.858, -18.212], [-9.152, 9.792, -17.887], [-10.63, 12.43, -17.746], [2.693, 4.421, -17.754], [-4.529, 5.502, -17.859], [-0.499, 4.86, -17.686], [-10.443, 14.974, -15.893], [-1.28, 2.495, -15.878], [-4.019, 7.911, -16.144], [-0.306, 7.35, -15.939], [-6.684, 14.347, -15.731], [-5.372, 11.054, -16.019], [-7.172, 8.612, -15.762], [-12.562, 12.758, -15.216], [-1.922, 9.911, -15.355], [-9.012, 12.435, -15.202], [0.991, 4.516, -15.16], [-2.605, 5.259, -15.321], [-8.919, 14.966, -13.055], [-0.089, 2.151, -13.116], [-0.143, 6.562, -13.132], [-4.329, 6.705, -13.15], [-4.342, 10.869, -13.023], [-6.251, 13.429, -12.911], [-10.795, 12.462, -12.763], [-8.216, 10.92, -12.738], [2.092, 6.539, -11.558], [-6.453, 6.51, -11.524], [-2.225, 6.5, -11.482], [1.988, 2.208, -11.329], [-6.173, 10.708, -11.06], [-10.872, 12.919, -10.016], [-2.202, 4.34, -9.996], [-2.156, 8.667, -9.994], [2.098, 4.421, -9.97], [-6.397, 13.053, -9.886], [-6.424, 8.506, -9.806], [-8.685, 12.99, -8.484], [4.289, 4.328, -8.438], [-4.333, 4.313, -8.42], [-0.043, 4.335, -8.408], [-4.236, 8.614, -8.343], [-8.613, 8.668, -8.31], [-8.638, 10.86, -6.887], [-8.659, 15.135, -6.918], [-4.309, 6.45, -6.876], [-4.316, 10.792, -6.87], [-0.009, 2.167, -6.909], [-0.012, 6.49, -6.898], [-2.162, 10.809, -5.35], [-6.486, 10.809, -5.35], [2.162, 6.486, -5.35], [-2.162, 6.486, -5.35], [-6.486, 15.133, -5.35], [2.162, 2.162, -5.35], [-6.486, 8.647, -3.822], [-6.486, 12.971, -3.822], [-2.162, 4.324, -3.822], [-2.162, 8.647, -3.822], [-10.809, 12.971, -3.822], [2.162, 4.324, -3.822], [0.0, 8.647, -2.293], [-4.324, 8.647, -2.293], [4.324, 4.324, -2.293], [0.0, 4.324, -2.293], [-4.324, 12.971, -2.293], [-8.647, 12.971, -2.293], [-4.324, 6.486, -0.764], [-4.324, 10.809, -0.764], [0.0, 2.162, -0.764], [0.0, 6.486, -0.764], [-8.647, 10.809, -0.764], [-8.647, 15.133, -0.764], [2.162, 6.486, 0.764], [-2.162, 6.486, 0.764], [-6.486, 15.133, 0.764], [2.162, 2.162, 0.764], [-2.162, 10.809, 0.764], [-6.486, 10.809, 0.764], [-2.162, 4.324, 2.293], [-2.162, 8.647, 2.293], [-10.809, 12.971, 2.293], [2.162, 4.324, 2.293], [-6.486, 8.647, 2.293], [-6.486, 12.971, 2.293], [4.324, 4.324, 3.822], [0.0, 4.324, 3.822], [-4.324, 12.971, 3.822], [-8.647, 12.971, 3.822], [0.0, 8.647, 3.822], [-4.324, 8.647, 3.822], [0.0, 2.162, 5.35], [0.0, 6.486, 5.35], [-8.647, 10.809, 5.35], [-8.647, 15.133, 5.35], [-4.324, 6.486, 5.35], [-4.324, 10.809, 5.35], [-6.488, 15.046, 6.868], [2.164, 2.118, 6.834], [-2.165, 10.788, 6.933], [-6.483, 10.842, 6.834], [2.167, 6.49, 6.816], [-2.172, 6.593, 6.895], [2.179, 4.311, 8.293], [-2.11, 4.34, 8.312], [-10.815, 12.907, 8.339], [-6.479, 8.739, 8.408], [-6.523, 12.909, 8.487], [-2.291, 8.675, 8.609], [0.063, 8.486, 9.781], [-8.661, 17.255, 9.809], [0.048, 4.263, 9.816], [-8.657, 8.745, 9.959], [-8.739, 12.917, 9.949], [-4.67, 8.757, 10.884], [0.137, 2.108, 11.31], [-8.893, 15.133, 11.358], [0.367, 6.376, 11.373], [-9.044, 10.827, 11.605], [-3.158, 11.347, 11.678], [-3.682, 6.088, 11.59], [-1.474, 7.455, 13.536], [-1.796, 2.43, 13.591], [-7.124, 14.763, 13.724], [2.054, 2.126, 13.723], [-7.658, 9.242, 13.852], [-6.083, 11.925, 14.045], [-3.04, 4.998, 14.046], [-4.575, 8.296, 13.958], [-9.481, 12.492, 14.506], [0.308, 4.741, 14.216], [4.147, 4.28, 14.382], [0.474, 7.262, 15.903], [-9.034, 14.808, 16.357], [-4.906, 5.964, 16.013], [0.09, 2.406, 16.221], [-4.274, 10.371, 15.975], [-7.672, 11.992, 16.798], [2.175, 4.655, 16.474], [-5.723, 14.454, 16.482], [-2.515, 7.956, 16.328], [-1.461, 5.027, 16.474], [-11.39, 12.755, 16.664], [-6.53, 8.356, 16.374], [-4.46, 8.04, 18.766], [-0.712, 7.834, 18.711], [-8.276, 8.792, 18.566], [2.171, 2.325, 18.986], [-7.23, 14.567, 19.234], [-1.386, 2.708, 18.986], [-2.502, 10.392, 18.542], [-2.841, 5.536, 19.07], [-5.762, 10.679, 18.658], [4.464, 4.365, 19.354], [-9.583, 12.594, 19.124], [0.57, 5.067, 19.04], [-4.824, 5.919, 21.531], [-1.167, 5.346, 21.443], [-4.071, 10.686, 21.162], [-11.11, 12.739, 21.859], [-7.65, 11.361, 21.053], [2.416, 4.822, 21.571], [-2.525, 8.003, 21.196], [0.918, 7.536, 21.285], [-6.353, 8.615, 21.074], [-9.182, 15.084, 21.503], [-5.316, 13.418, 21.26], [0.465, 2.468, 21.518]]}, "structure_relaxed_in_r2scan": {"lattice_angstrom": [[4.324, 4.324, 0.0], [-12.971, 12.971, 0.0], [-1.245, 5.642, 42.057]], "species": ["Au", "Y", "Au", "Y", "Y", "Y", "Y", "Y", "Au", "Au", "Au", "Au", "Au", "Au", "Au", "Au", "Au", "Y", "Te", "Y", "Y", "Y", "Y", "Y", "Te", "Te", "Te", "Te", "Te", "Y", "Zn", "Te", "Zn", "Zn", "Zn", "Zn", "Zn", "Te", "Te", "Te", "Te", "Te", "Te", "Zn", "Zn", "Zn", "Zn", "Zn", "Zn", "Te", "Te", "Te", "Te", "Te", "Te", "Zn", "Zn", "Zn", "Zn", "Zn", "Zn", "Te", "Te", "Te", "Te", "Te", "Te", "Zn", "Zn", "Zn", "Zn", "Zn", "Zn", "Te", "Te", "Te", "Te", "Te", "Te", "Zn", "Zn", "Zn", "Zn", "Zn", "Zn", "Te", "Te", "Te", "Te", "Te", "Te", "Zn", "Zn", "Zn", "Zn", "Zn", "Zn", "Te", "Te", "Te", "Te", "Te", "Te", "Zn", "Zn", "Zn", "Zn", "Zn", "Zn", "Te", "Te", "Te", "Te", "Te", "Te", "Zn", "Zn", "Zn", "Zn", "Zn", "Y", "Te", "Te", "Te", "Te", "Te", "Te", "Y", "Y", "Y", "Y", "Y", "Te", "Au", "Au", "Au", "Au", "Au", "Au", "Au", "Y", "Au", "Y", "Y", "Y", "Au", "Au", "Y", "Y", "Au", "Y", "Y", "Y", "Y", "Y", "Y", "Au", "Au", "Au", "Au", "Au", "Au", "Y", "Y", "Y", "Y", "Y", "Y", "Au", "Au", "Au", "Au", "Au", "Au"], "cartesian_positions_angstrom": [[-7.352, 12.174, -17.957], [-5.87, 8.159, -18.563], [-3.434, 10.071, -18.259], [-8.557, 14.802, -18.084], [0.833, 2.113, -18.093], [-2.019, 7.45, -18.362], [-2.7, 2.836, -18.226], [-9.181, 9.775, -17.9], [-10.603, 12.412, -17.641], [2.828, 4.45, -17.68], [-4.441, 5.519, -17.981], [-0.408, 4.873, -17.659], [-10.408, 15.002, -15.85], [-1.22, 2.533, -15.875], [-3.989, 7.927, -16.271], [-0.243, 7.373, -16.002], [-6.678, 14.231, -15.716], [-5.422, 11.066, -15.962], [-7.198, 8.591, -15.797], [-12.55, 12.806, -15.211], [-1.847, 9.906, -15.464], [-9.022, 12.387, -15.16], [1.033, 4.556, -15.145], [-2.57, 5.319, -15.402], [-8.975, 14.938, -13.089], [-0.118, 2.147, -13.108], [-0.163, 6.576, -13.135], [-4.325, 6.705, -13.173], [-4.349, 10.902, -12.994], [-6.263, 13.5, -12.858], [-10.819, 12.51, -12.786], [-8.205, 10.958, -12.698], [2.053, 6.519, -11.571], [-6.431, 6.497, -11.555], [-2.236, 6.463, -11.497], [1.957, 2.195, -11.334], [-6.154, 10.687, -11.051], [-10.884, 12.899, -10.017], [-2.213, 4.319, -9.98], [-2.168, 8.65, -9.998], [2.091, 4.401, -9.957], [-6.4, 13.016, -9.831], [-6.424, 8.485, -9.798], [-8.706, 12.983, -8.489], [4.284, 4.326, -8.444], [-4.35, 4.306, -8.433], [-0.054, 4.326, -8.416], [-4.232, 8.606, -8.349], [-8.599, 8.66, -8.297], [-8.642, 10.856, -6.871], [-8.66, 15.131, -6.91], [-4.31, 6.442, -6.862], [-4.316, 10.781, -6.851], [-0.01, 2.159, -6.896], [-0.015, 6.484, -6.887], [-2.162, 10.809, -5.35], [-6.486, 10.809, -5.35], [2.162, 6.486, -5.35], [-2.162, 6.486, -5.35], [-6.486, 15.133, -5.35], [2.162, 2.162, -5.35], [-6.486, 8.647, -3.822], [-6.486, 12.971, -3.822], [-2.162, 4.324, -3.822], [-2.162, 8.647, -3.822], [-10.809, 12.971, -3.822], [2.162, 4.324, -3.822], [0.0, 8.647, -2.293], [-4.324, 8.647, -2.293], [4.324, 4.324, -2.293], [0.0, 4.324, -2.293], [-4.324, 12.971, -2.293], [-8.647, 12.971, -2.293], [-4.324, 6.486, -0.764], [-4.324, 10.809, -0.764], [0.0, 2.162, -0.764], [0.0, 6.486, -0.764], [-8.647, 10.809, -0.764], [-8.647, 15.133, -0.764], [2.162, 6.486, 0.764], [-2.162, 6.486, 0.764], [-6.486, 15.133, 0.764], [2.162, 2.162, 0.764], [-2.162, 10.809, 0.764], [-6.486, 10.809, 0.764], [-2.162, 4.324, 2.293], [-2.162, 8.647, 2.293], [-10.809, 12.971, 2.293], [2.162, 4.324, 2.293], [-6.486, 8.647, 2.293], [-6.486, 12.971, 2.293], [4.324, 4.324, 3.822], [0.0, 4.324, 3.822], [-4.324, 12.971, 3.822], [-8.647, 12.971, 3.822], [0.0, 8.647, 3.822], [-4.324, 8.647, 3.822], [0.0, 2.162, 5.35], [0.0, 6.486, 5.35], [-8.647, 10.809, 5.35], [-8.647, 15.133, 5.35], [-4.324, 6.486, 5.35], [-4.324, 10.809, 5.35], [-6.487, 15.046, 6.89], [2.165, 2.112, 6.852], [-2.165, 10.777, 6.946], [-6.482, 10.833, 6.851], [2.167, 6.485, 6.827], [-2.17, 6.592, 6.91], [2.176, 4.308, 8.291], [-2.114, 4.336, 8.3], [-10.812, 12.906, 8.348], [-6.498, 8.722, 8.402], [-6.516, 12.902, 8.485], [-2.292, 8.676, 8.593], [0.057, 8.491, 9.781], [-8.664, 17.256, 9.823], [0.04, 4.259, 9.824], [-8.658, 8.73, 9.988], [-8.729, 12.914, 9.968], [-4.7, 8.764, 10.899], [0.13, 2.111, 11.309], [-8.898, 15.132, 11.359], [0.361, 6.38, 11.352], [-9.041, 10.82, 11.592], [-3.157, 11.335, 11.713], [-3.662, 6.125, 11.551], [-1.484, 7.385, 13.533], [-1.81, 2.427, 13.581], [-7.169, 14.814, 13.756], [2.037, 2.106, 13.735], [-7.658, 9.266, 13.857], [-6.098, 11.989, 14.118], [-3.128, 4.974, 14.018], [-4.596, 8.317, 13.951], [-9.491, 12.501, 14.565], [0.314, 4.731, 14.233], [4.059, 4.278, 14.427], [0.443, 7.238, 15.888], [-9.021, 14.796, 16.424], [-4.97, 5.978, 15.94], [0.013, 2.418, 16.192], [-4.268, 10.361, 15.964], [-7.685, 11.993, 16.846], [2.079, 4.715, 16.496], [-5.729, 14.47, 16.463], [-2.535, 7.922, 16.328], [-1.533, 5.01, 16.466], [-11.426, 12.802, 16.686], [-6.542, 8.374, 16.397], [-4.41, 7.993, 18.726], [-0.651, 7.862, 18.675], [-8.319, 8.75, 18.562], [2.244, 2.425, 19.024], [-7.167, 14.572, 19.247], [-1.28, 2.705, 19.026], [-2.5, 10.412, 18.591], [-2.744, 5.519, 19.162], [-5.736, 10.603, 18.653], [4.568, 4.393, 19.465], [-9.579, 12.698, 19.118], [0.582, 5.126, 19.166], [-4.893, 5.954, 21.534], [-1.211, 5.399, 21.549], [-4.151, 10.619, 21.192], [-11.02, 12.742, 21.88], [-7.649, 11.388, 20.974], [2.41, 4.867, 21.641], [-2.541, 8.014, 21.078], [0.92, 7.554, 21.207], [-6.428, 8.558, 20.878], [-9.111, 15.118, 21.506], [-5.242, 13.372, 21.296], [0.532, 2.435, 21.534]]}}, {"contact_face": "(110)", "contact_strains_percent": [4.5, -1.5], "area_angstrom2": 112.2, "formula": "Au36Te56Y38Zn48", "electron_barrier_eV": 0.35, "hole_barrier_eV": 1.61, "interface_energy_J_per_m2": -0.21, "k_mesh": [4, 2, 1], "largest_force_eV_per_angstrom": 0.089, "relaxation_settled": true, "thickest_mixed_layer_angstrom": 2.4, "contact_atoms": 74, "contact_atoms_over_3.6_angstrom_from_the_semiconductors": 46, "structure_from_the_learned_potential": {"lattice_angstrom": [[8.647, 0.0, 0.0], [0.0, 12.971, 0.0], [2.904, -4.23, 42.733]], "species": ["Au", "Au", "Y", "Y", "Y", "Y", "Au", "Y", "Au", "Au", "Y", "Au", "Au", "Au", "Au", "Au", "Au", "Y", "Y", "Au", "Te", "Y", "Y", "Y", "Y", "Y", "Te", "Te", "Te", "Te", "Te", "Te", "Zn", "Zn", "Zn", "Zn", "Zn", "Zn", "Te", "Te", "Te", "Te", "Te", "Te", "Zn", "Zn", "Zn", "Zn", "Zn", "Zn", "Te", "Te", "Te", "Te", "Te", "Te", "Zn", "Zn", "Zn", "Zn", "Zn", "Zn", "Te", "Te", "Te", "Te", "Te", "Te", "Zn", "Zn", "Zn", "Zn", "Zn", "Zn", "Te", "Te", "Te", "Te", "Te", "Te", "Zn", "Zn", "Zn", "Zn", "Zn", "Zn", "Te", "Te", "Te", "Te", "Te", "Te", "Zn", "Zn", "Zn", "Zn", "Zn", "Zn", "Te", "Te", "Te", "Te", "Te", "Te", "Zn", "Zn", "Zn", "Zn", "Zn", "Zn", "Te", "Te", "Te", "Te", "Te", "Te", "Zn", "Zn", "Zn", "Zn", "Zn", "Zn", "Te", "Te", "Te", "Te", "Te", "Te", "Y", "Y", "Y", "Y", "Y", "Te", "Y", "Au", "Au", "Y", "Au", "Au", "Au", "Au", "Au", "Au", "Au", "Y", "Y", "Au", "Y", "Y", "Y", "Y", "Au", "Au", "Au", "Au", "Au", "Au", "Au", "Au", "Y", "Y", "Y", "Y", "Y", "Y", "Au", "Au", "Au", "Au", "Au", "Au", "Y", "Y", "Y", "Y", "Y", "Y"], "cartesian_positions_angstrom": [[4.808, 5.506, -18.722], [7.914, 3.164, -18.693], [4.895, 8.786, -18.41], [2.022, 4.389, -18.43], [7.775, 0.086, -18.463], [2.048, 10.914, -18.332], [7.806, 10.074, -18.159], [4.904, 2.307, -18.378], [2.13, 1.147, -18.136], [1.943, 7.482, -18.156], [7.651, 6.273, -18.037], [4.911, 11.948, -17.997], [6.268, 4.099, -16.442], [0.609, 12.146, -16.138], [3.494, 9.968, -16.073], [6.252, 1.052, -16.094], [3.143, 3.214, -15.992], [4.053, 6.238, -15.995], [0.246, 2.428, -15.975], [1.164, 5.55, -15.914], [6.494, 8.081, -15.776], [6.497, 11.14, -15.498], [0.862, 8.661, -15.558], [3.422, 0.156, -15.514], [6.472, 4.297, -13.628], [2.159, 4.315, -13.345], [4.292, 10.899, -13.248], [0.067, 10.802, -13.262], [0.032, 6.593, -13.047], [4.306, 2.049, -13.013], [-0.009, 2.089, -12.929], [4.317, 6.532, -12.929], [6.513, 10.807, -11.721], [2.174, 10.844, -11.63], [6.544, 6.614, -11.382], [6.435, 2.024, -11.348], [2.11, 6.617, -11.324], [2.205, 2.039, -11.311], [6.49, 4.326, -10.001], [6.483, 8.768, -9.984], [2.163, 4.333, -9.947], [6.5, 12.839, -9.964], [2.166, 8.777, -9.953], [2.164, 12.866, -9.92], [8.635, 8.683, -8.411], [4.338, 8.678, -8.406], [4.348, 4.333, -8.387], [4.35, 12.937, -8.394], [8.631, 4.32, -8.384], [8.636, 12.943, -8.385], [4.329, 2.152, -6.926], [4.326, 6.504, -6.924], [4.326, 10.805, -6.88], [-0.002, 2.152, -6.917], [-0.002, 6.503, -6.93], [8.646, 10.805, -6.879], [6.486, 10.809, -5.35], [6.486, 2.162, -5.35], [6.486, 6.486, -5.35], [2.162, 10.809, -5.35], [2.162, 2.162, -5.35], [2.162, 6.486, -5.35], [6.486, 12.971, -3.822], [6.486, 4.324, -3.822], [6.486, 8.647, -3.822], [2.162, 12.971, -3.822], [2.162, 4.324, -3.822], [2.162, 8.647, -3.822], [0.0, 8.647, -2.293], [0.0, 0.0, -2.293], [0.0, 4.324, -2.293], [4.324, 8.647, -2.293], [4.324, 0.0, -2.293], [4.324, 4.324, -2.293], [0.0, 10.809, -0.764], [0.0, 2.162, -0.764], [0.0, 6.486, -0.764], [4.324, 10.809, -0.764], [4.324, 2.162, -0.764], [4.324, 6.486, -0.764], [2.162, 6.486, 0.764], [2.162, 10.809, 0.764], [2.162, 2.162, 0.764], [6.486, 6.486, 0.764], [6.486, 10.809, 0.764], [6.486, 2.162, 0.764], [2.162, 8.647, 2.293], [2.162, 12.971, 2.293], [2.162, 4.324, 2.293], [6.486, 8.647, 2.293], [6.486, 12.971, 2.293], [6.486, 4.324, 2.293], [4.324, 4.324, 3.822], [4.324, 8.647, 3.822], [4.324, 0.0, 3.822], [8.647, 4.324, 3.822], [8.647, 8.647, 3.822], [8.647, 0.0, 3.822], [4.324, 6.486, 5.35], [4.324, 10.809, 5.35], [4.324, 2.162, 5.35], [8.647, 6.486, 5.35], [8.647, 10.809, 5.35], [8.647, 2.162, 5.35], [6.485, 2.152, 6.857], [6.482, 6.395, 6.843], [6.49, 10.908, 6.85], [2.163, 2.157, 6.849], [2.168, 6.362, 6.827], [2.154, 10.917, 6.828], [2.158, 8.638, 8.246], [6.474, 8.648, 8.325], [6.5, 4.293, 8.451], [2.21, 4.277, 8.457], [2.115, 0.038, 8.453], [6.472, 0.03, 8.478], [0.038, 8.612, 9.714], [0.037, 4.249, 9.934], [4.266, 8.69, 9.73], [-0.026, 0.191, 10.018], [4.271, 13.049, 9.953], [4.369, 4.163, 10.006], [8.713, 6.492, 11.428], [0.048, 10.771, 11.366], [4.299, 6.523, 11.399], [4.283, 10.783, 11.443], [4.355, 2.083, 11.676], [-0.03, 2.281, 11.713], [6.486, 8.66, 11.877], [2.162, 8.637, 12.262], [2.187, 2.606, 13.903], [7.678, 4.558, 14.052], [5.201, 0.211, 14.193], [2.163, 12.524, 14.283], [8.35, 10.675, 14.474], [5.449, 9.968, 14.405], [7.505, 7.632, 14.493], [4.587, 6.824, 14.495], [1.896, 5.476, 14.53], [7.829, 1.471, 14.654], [4.921, 3.591, 14.686], [1.921, 8.538, 15.03], [6.33, 11.89, 16.664], [0.604, 3.41, 16.497], [6.44, 5.552, 16.709], [3.337, 10.717, 16.545], [0.589, 6.672, 16.864], [3.5, 1.512, 16.654], [0.593, 0.267, 16.971], [6.367, 8.786, 16.916], [6.374, 2.413, 16.933], [3.412, 4.516, 16.934], [0.454, 9.98, 17.199], [3.596, 7.587, 17.192], [2.082, 5.657, 19.482], [2.058, 11.794, 19.253], [7.828, 7.737, 19.415], [4.906, 3.587, 19.44], [7.78, 1.315, 19.418], [4.786, 9.948, 19.173], [7.91, 4.508, 19.368], [7.647, 11.031, 19.43], [5.012, 6.603, 19.474], [2.074, 2.414, 19.354], [4.79, 0.129, 19.149], [2.012, 8.777, 19.451], [0.596, 3.181, 21.981], [0.597, 10.026, 21.846], [6.342, 5.518, 21.899], [3.413, 1.361, 21.92], [6.396, 12.309, 21.812], [3.512, 7.643, 21.833], [6.271, 2.388, 21.781], [6.423, 8.795, 21.968], [3.363, 4.436, 22.105], [0.696, 0.136, 21.73], [3.662, 10.925, 21.772], [0.567, 6.642, 21.953]]}, "structure_relaxed_in_r2scan": {"lattice_angstrom": [[8.647, 0.0, 0.0], [0.0, 12.971, 0.0], [2.913, -4.235, 42.725]], "species": ["Au", "Au", "Y", "Y", "Y", "Y", "Au", "Y", "Au", "Au", "Y", "Au", "Au", "Au", "Au", "Au", "Au", "Y", "Y", "Au", "Te", "Y", "Y", "Y", "Y", "Y", "Te", "Te", "Te", "Te", "Te", "Te", "Zn", "Zn", "Zn", "Zn", "Zn", "Zn", "Te", "Te", "Te", "Te", "Te", "Te", "Zn", "Zn", "Zn", "Zn", "Zn", "Zn", "Te", "Te", "Te", "Te", "Te", "Te", "Zn", "Zn", "Zn", "Zn", "Zn", "Zn", "Te", "Te", "Te", "Te", "Te", "Te", "Zn", "Zn", "Zn", "Zn", "Zn", "Zn", "Te", "Te", "Te", "Te", "Te", "Te", "Zn", "Zn", "Zn", "Zn", "Zn", "Zn", "Te", "Te", "Te", "Te", "Te", "Te", "Zn", "Zn", "Zn", "Zn", "Zn", "Zn", "Te", "Te", "Te", "Te", "Te", "Te", "Zn", "Zn", "Zn", "Zn", "Zn", "Zn", "Te", "Te", "Te", "Te", "Te", "Te", "Zn", "Zn", "Zn", "Zn", "Zn", "Zn", "Te", "Te", "Te", "Te", "Te", "Te", "Y", "Y", "Y", "Y", "Y", "Te", "Y", "Au", "Au", "Y", "Au", "Au", "Au", "Au", "Au", "Au", "Au", "Y", "Y", "Au", "Y", "Y", "Y", "Y", "Au", "Au", "Au", "Au", "Au", "Au", "Au", "Au", "Y", "Y", "Y", "Y", "Y", "Y", "Au", "Au", "Au", "Au", "Au", "Au", "Y", "Y", "Y", "Y", "Y", "Y"], "cartesian_positions_angstrom": [[4.815, 5.535, -18.742], [7.892, 3.145, -18.705], [4.881, 8.806, -18.396], [2.009, 4.397, -18.437], [7.751, 0.079, -18.478], [2.034, 10.924, -18.341], [7.805, 10.08, -18.152], [4.883, 2.323, -18.39], [2.13, 1.129, -18.145], [1.954, 7.465, -18.189], [7.657, 6.266, -18.044], [4.889, 11.99, -18.043], [6.226, 4.12, -16.456], [0.595, 12.146, -16.155], [3.466, 10.028, -16.088], [6.262, 1.083, -16.108], [3.137, 3.181, -15.991], [4.046, 6.236, -16.031], [0.272, 2.4, -16.017], [1.164, 5.575, -15.904], [6.497, 8.074, -15.799], [6.472, 11.16, -15.566], [0.852, 8.666, -15.58], [3.435, 0.172, -15.537], [6.484, 4.234, -13.683], [2.162, 4.281, -13.446], [4.318, 10.869, -13.229], [0.041, 10.792, -13.238], [0.015, 6.577, -13.023], [4.349, 2.018, -13.012], [0.009, 2.053, -12.939], [4.31, 6.511, -12.92], [6.515, 10.798, -11.729], [2.172, 10.85, -11.678], [6.542, 6.594, -11.367], [6.448, 2.033, -11.328], [2.098, 6.599, -11.323], [2.23, 2.062, -11.318], [6.49, 4.321, -9.94], [6.477, 8.753, -9.948], [2.159, 4.337, -9.896], [6.509, 12.842, -9.928], [2.165, 8.77, -9.941], [2.169, 12.878, -9.908], [8.638, 8.679, -8.432], [4.329, 8.674, -8.422], [4.342, 4.339, -8.397], [4.35, 12.942, -8.413], [8.631, 4.32, -8.391], [8.646, 12.946, -8.4], [4.327, 2.155, -6.893], [4.325, 6.504, -6.885], [4.325, 10.807, -6.854], [-0.0, 2.152, -6.881], [-0.002, 6.503, -6.893], [8.649, 10.803, -6.852], [6.486, 10.809, -5.35], [6.486, 2.162, -5.35], [6.486, 6.486, -5.35], [2.162, 10.809, -5.35], [2.162, 2.162, -5.35], [2.162, 6.486, -5.35], [6.486, 12.971, -3.822], [6.486, 4.324, -3.822], [6.486, 8.647, -3.822], [2.162, 12.971, -3.822], [2.162, 4.324, -3.822], [2.162, 8.647, -3.822], [0.0, 8.647, -2.293], [0.0, 0.0, -2.293], [0.0, 4.324, -2.293], [4.324, 8.647, -2.293], [4.324, 0.0, -2.293], [4.324, 4.324, -2.293], [0.0, 10.809, -0.764], [0.0, 2.162, -0.764], [0.0, 6.486, -0.764], [4.324, 10.809, -0.764], [4.324, 2.162, -0.764], [4.324, 6.486, -0.764], [2.162, 6.486, 0.764], [2.162, 10.809, 0.764], [2.162, 2.162, 0.764], [6.486, 6.486, 0.764], [6.486, 10.809, 0.764], [6.486, 2.162, 0.764], [2.162, 8.647, 2.293], [2.162, 12.971, 2.293], [2.162, 4.324, 2.293], [6.486, 8.647, 2.293], [6.486, 12.971, 2.293], [6.486, 4.324, 2.293], [4.324, 4.324, 3.822], [4.324, 8.647, 3.822], [4.324, 0.0, 3.822], [8.647, 4.324, 3.822], [8.647, 8.647, 3.822], [8.647, 0.0, 3.822], [4.324, 6.486, 5.35], [4.324, 10.809, 5.35], [4.324, 2.162, 5.35], [8.647, 6.486, 5.35], [8.647, 10.809, 5.35], [8.647, 2.162, 5.35], [6.485, 2.151, 6.891], [6.481, 6.392, 6.869], [6.49, 10.918, 6.88], [2.163, 2.156, 6.875], [2.168, 6.377, 6.86], [2.154, 10.905, 6.865], [2.153, 8.636, 8.258], [6.47, 8.65, 8.276], [6.505, 4.288, 8.441], [2.236, 4.276, 8.433], [2.102, 0.038, 8.437], [6.47, 0.04, 8.473], [0.008, 8.587, 9.722], [0.062, 4.254, 9.929], [4.288, 8.684, 9.736], [-0.023, 0.188, 10.058], [4.252, 13.04, 9.973], [4.38, 4.165, 10.044], [8.716, 6.482, 11.41], [0.034, 10.755, 11.38], [4.312, 6.521, 11.416], [4.255, 10.77, 11.413], [4.354, 2.08, 11.672], [-0.028, 2.301, 11.688], [6.484, 8.657, 11.998], [2.164, 8.602, 12.332], [2.168, 2.626, 13.936], [7.694, 4.593, 14.104], [5.202, 0.239, 14.231], [2.185, 12.526, 14.311], [8.35, 10.706, 14.523], [5.424, 9.957, 14.42], [7.594, 7.634, 14.503], [4.607, 6.847, 14.548], [1.907, 5.509, 14.541], [7.844, 1.481, 14.679], [4.921, 3.595, 14.679], [1.867, 8.54, 15.064], [6.317, 11.873, 16.69], [0.606, 3.434, 16.511], [6.448, 5.558, 16.723], [3.338, 10.706, 16.549], [0.604, 6.642, 16.908], [3.489, 1.547, 16.69], [0.593, 0.298, 16.993], [6.387, 8.786, 16.929], [6.37, 2.418, 16.946], [3.422, 4.514, 16.936], [0.464, 10.02, 17.216], [3.595, 7.574, 17.209], [2.088, 5.675, 19.481], [2.073, 11.748, 19.244], [7.836, 7.732, 19.45], [4.91, 3.591, 19.43], [7.772, 1.328, 19.421], [4.769, 9.945, 19.162], [7.899, 4.506, 19.375], [7.631, 11.036, 19.43], [5.017, 6.612, 19.478], [2.062, 2.45, 19.363], [4.773, 0.113, 19.145], [2.008, 8.769, 19.475], [0.591, 3.177, 21.993], [0.582, 10.058, 21.832], [6.329, 5.498, 21.896], [3.416, 1.383, 21.926], [6.398, 12.318, 21.812], [3.525, 7.622, 21.837], [6.262, 2.396, 21.778], [6.42, 8.791, 21.961], [3.357, 4.435, 22.107], [0.702, 0.149, 21.7], [3.66, 10.927, 21.763], [0.554, 6.61, 21.945]]}}, {"contact_face": "(110)", "contact_strains_percent": [6.1, -3.1], "area_angstrom2": 93.5, "formula": "Au29Te48Y29Zn40", "electron_barrier_eV": 1.06, "hole_barrier_eV": 0.9, "interface_energy_J_per_m2": -0.27, "rough_electron_barriers_at_the_semiconductors_upper_and_lower_faces_from_the_field_in_its_middle_eV": [0.93, 1.19], "k_mesh": [4, 2, 1], "largest_force_eV_per_angstrom": 0.068, "relaxation_settled": true, "thickest_mixed_layer_angstrom": 2.6, "contact_atoms": 58, "contact_atoms_over_3.6_angstrom_from_the_semiconductors": 34, "structure_from_the_learned_potential": {"lattice_angstrom": [[4.324, 4.324, 0.0], [-12.971, 8.647, 0.0], [-6.088, 0.663, 42.407]], "species": ["Au", "Au", "Au", "Au", "Y", "Y", "Y", "Au", "Y", "Y", "Au", "Au", "Au", "Au", "Au", "Te", "Y", "Te", "Y", "Y", "Zn", "Y", "Y", "Te", "Te", "Te", "Te", "Te", "Zn", "Zn", "Zn", "Zn", "Te", "Te", "Te", "Te", "Te", "Zn", "Zn", "Zn", "Zn", "Zn", "Te", "Te", "Te", "Te", "Te", "Zn", "Zn", "Zn", "Zn", "Zn", "Te", "Te", "Te", "Te", "Te", "Zn", "Zn", "Zn", "Zn", "Zn", "Te", "Te", "Te", "Te", "Te", "Zn", "Zn", "Zn", "Zn", "Zn", "Te", "Te", "Te", "Te", "Te", "Zn", "Zn", "Zn", "Zn", "Zn", "Te", "Te", "Te", "Te", "Te", "Zn", "Zn", "Zn", "Zn", "Zn", "Te", "Te", "Te", "Te", "Te", "Zn", "Zn", "Zn", "Zn", "Zn", "Te", "Te", "Te", "Te", "Te", "Y", "Y", "Y", "Y", "Te", "Au", "Au", "Au", "Au", "Au", "Au", "Y", "Y", "Au", "Y", "Y", "Y", "Au", "Au", "Y", "Y", "Y", "Y", "Y", "Au", "Au", "Au", "Au", "Au", "Y", "Y", "Y", "Y", "Y", "Au", "Au", "Au", "Au", "Au"], "cartesian_positions_angstrom": [[-7.227, 10.859, -19.167], [-0.594, 4.758, -18.619], [-7.717, 5.713, -18.937], [-4.334, 5.228, -18.917], [0.36, 0.766, -19.086], [-2.133, 7.356, -18.323], [-9.162, 8.471, -18.639], [2.725, 2.608, -18.559], [-5.629, 8.045, -18.518], [-2.762, 2.731, -17.904], [-9.93, 6.362, -16.849], [-1.718, 4.938, -16.112], [-4.171, 6.623, -16.349], [-11.039, 9.178, -16.322], [-1.204, 0.634, -16.672], [-5.02, 3.875, -15.774], [-8.468, 10.98, -16.052], [-7.22, 8.1, -15.946], [-7.943, 4.935, -15.291], [0.623, 3.143, -16.088], [2.928, 4.388, -14.204], [-10.769, 8.918, -13.259], [-2.65, 4.222, -13.515], [-4.23, 6.826, -13.073], [-0.202, 2.228, -13.043], [0.002, 6.118, -12.887], [-8.707, 6.607, -12.852], [-8.498, 10.936, -12.962], [-6.421, 6.607, -11.511], [-2.142, 6.678, -11.407], [-2.276, 1.915, -11.141], [-6.397, 10.708, -11.153], [-10.836, 8.748, -10.049], [-2.198, 4.34, -9.999], [2.192, 4.021, -9.962], [-6.446, 4.453, -9.918], [-6.484, 8.566, -9.787], [-13.008, 8.662, -8.448], [0.09, 4.304, -8.448], [-8.748, 8.675, -8.407], [-4.304, 4.324, -8.375], [-4.276, 8.673, -8.344], [-0.013, 2.16, -6.892], [-8.655, 6.514, -6.873], [-8.638, 10.823, -6.882], [-0.007, 6.468, -6.906], [-4.305, 6.49, -6.874], [-6.486, 10.809, -5.35], [-2.162, 6.486, -5.35], [-6.486, 6.486, -5.35], [2.162, 2.162, -5.35], [-2.162, 2.162, -5.35], [-10.809, 8.647, -3.822], [-2.162, 8.647, -3.822], [-6.486, 8.647, -3.822], [2.162, 4.324, -3.822], [-2.162, 4.324, -3.822], [-4.324, 8.647, -2.293], [0.0, 4.324, -2.293], [-4.324, 4.324, -2.293], [-8.647, 8.647, -2.293], [4.324, 4.324, -2.293], [-8.647, 6.486, -0.764], [0.0, 6.486, -0.764], [-4.324, 6.486, -0.764], [-8.647, 10.809, -0.764], [0.0, 2.162, -0.764], [-2.162, 6.486, 0.764], [2.162, 2.162, 0.764], [-2.162, 2.162, 0.764], [-6.486, 6.486, 0.764], [-6.486, 10.809, 0.764], [-2.162, 8.647, 2.293], [2.162, 4.324, 2.293], [-2.162, 4.324, 2.293], [-6.486, 8.647, 2.293], [-10.809, 8.647, 2.293], [0.0, 4.324, 3.822], [-8.647, 8.647, 3.822], [4.324, 4.324, 3.822], [-4.324, 4.324, 3.822], [-4.324, 8.647, 3.822], [0.0, 6.486, 5.35], [-8.647, 10.809, 5.35], [0.0, 2.162, 5.35], [-4.324, 6.486, 5.35], [-8.647, 6.486, 5.35], [2.158, 2.194, 6.814], [-6.475, 6.465, 6.877], [-6.479, 10.795, 6.842], [-2.173, 2.176, 6.868], [-2.164, 6.473, 6.9], [-10.851, 8.681, 8.306], [2.081, 4.312, 8.386], [-2.168, 4.294, 8.476], [-2.16, 8.642, 8.466], [-6.403, 8.649, 8.404], [-8.709, 12.972, 9.792], [-8.657, 8.712, 9.702], [-0.012, 4.196, 10.007], [-4.339, 4.278, 10.006], [-4.286, 8.692, 10.057], [0.09, 6.373, 11.564], [-0.022, 1.966, 11.598], [-8.711, 6.762, 11.44], [-8.517, 10.824, 11.303], [-4.234, 6.44, 11.549], [-11.228, 8.487, 13.09], [-6.433, 7.418, 13.447], [2.1, 5.247, 13.816], [-1.987, 6.048, 13.806], [-2.692, 8.883, 13.827], [-5.767, 10.229, 13.902], [-9.797, 11.025, 13.742], [-3.495, 3.523, 14.215], [-0.511, 3.478, 14.189], [-0.374, -0.164, 15.893], [0.064, 5.96, 16.29], [-7.988, 10.017, 15.836], [-4.379, 9.454, 16.298], [-10.254, 7.968, 16.136], [-1.864, 3.709, 16.733], [-5.206, 4.605, 16.354], [1.389, 2.181, 15.997], [-2.952, 6.63, 16.842], [-6.527, 7.365, 16.515], [-1.235, 6.441, 19.222], [1.969, 4.785, 18.298], [-4.94, 7.236, 19.082], [-8.493, 7.775, 18.674], [-11.898, 8.355, 18.608], [-3.709, 4.513, 18.993], [-0.014, 2.476, 18.654], [-6.913, 4.897, 18.824], [-6.361, 9.924, 18.444], [-9.716, 10.586, 18.367], [-1.938, 2.964, 20.849], [1.758, 2.302, 21.048], [-4.879, 4.786, 21.729], [-4.094, 9.953, 21.365], [-7.725, 10.25, 21.142], [0.538, 4.934, 21.073], [-0.47, 0.202, 21.298], [-3.085, 7.245, 21.494], [-6.11, 7.65, 21.859], [-9.988, 8.214, 21.377]]}, "structure_relaxed_in_r2scan": {"lattice_angstrom": [[4.324, 4.324, 0.0], [-12.971, 8.647, 0.0], [-6.091, 0.675, 42.412]], "species": ["Au", "Au", "Au", "Au", "Y", "Y", "Y", "Au", "Y", "Y", "Au", "Au", "Au", "Au", "Au", "Te", "Y", "Te", "Y", "Y", "Zn", "Y", "Y", "Te", "Te", "Te", "Te", "Te", "Zn", "Zn", "Zn", "Zn", "Te", "Te", "Te", "Te", "Te", "Zn", "Zn", "Zn", "Zn", "Zn", "Te", "Te", "Te", "Te", "Te", "Zn", "Zn", "Zn", "Zn", "Zn", "Te", "Te", "Te", "Te", "Te", "Zn", "Zn", "Zn", "Zn", "Zn", "Te", "Te", "Te", "Te", "Te", "Zn", "Zn", "Zn", "Zn", "Zn", "Te", "Te", "Te", "Te", "Te", "Zn", "Zn", "Zn", "Zn", "Zn", "Te", "Te", "Te", "Te", "Te", "Zn", "Zn", "Zn", "Zn", "Zn", "Te", "Te", "Te", "Te", "Te", "Zn", "Zn", "Zn", "Zn", "Zn", "Te", "Te", "Te", "Te", "Te", "Y", "Y", "Y", "Y", "Te", "Au", "Au", "Au", "Au", "Au", "Au", "Y", "Y", "Au", "Y", "Y", "Y", "Au", "Au", "Y", "Y", "Y", "Y", "Y", "Au", "Au", "Au", "Au", "Au", "Y", "Y", "Y", "Y", "Y", "Au", "Au", "Au", "Au", "Au"], "cartesian_positions_angstrom": [[-7.2, 10.878, -19.199], [-0.547, 4.763, -18.612], [-7.696, 5.726, -18.99], [-4.357, 5.259, -18.965], [0.37, 0.773, -19.107], [-2.135, 7.359, -18.33], [-9.138, 8.444, -18.637], [2.761, 2.575, -18.628], [-5.626, 8.059, -18.511], [-2.78, 2.817, -17.894], [-9.919, 6.386, -16.855], [-1.652, 4.974, -16.093], [-4.152, 6.603, -16.379], [-11.038, 9.164, -16.339], [-1.257, 0.62, -16.744], [-5.07, 3.917, -15.782], [-8.47, 10.947, -16.093], [-7.146, 8.097, -15.908], [-8.014, 4.931, -15.282], [0.612, 3.106, -16.102], [3.002, 4.418, -14.268], [-10.754, 8.906, -13.284], [-2.713, 4.211, -13.585], [-4.225, 6.818, -13.039], [-0.236, 2.229, -13.06], [-0.006, 6.106, -12.864], [-8.711, 6.616, -12.822], [-8.516, 10.967, -12.998], [-6.415, 6.589, -11.497], [-2.14, 6.659, -11.382], [-2.273, 1.929, -11.153], [-6.41, 10.711, -11.148], [-10.85, 8.747, -10.031], [-2.189, 4.332, -9.968], [2.192, 4.038, -9.95], [-6.448, 4.44, -9.894], [-6.498, 8.569, -9.781], [-13.015, 8.662, -8.442], [0.097, 4.308, -8.444], [-8.764, 8.672, -8.408], [-4.296, 4.323, -8.373], [-4.285, 8.672, -8.347], [-0.009, 2.16, -6.877], [-8.658, 6.513, -6.86], [-8.642, 10.821, -6.871], [-0.006, 6.47, -6.887], [-4.307, 6.49, -6.86], [-6.486, 10.809, -5.35], [-2.162, 6.486, -5.35], [-6.486, 6.486, -5.35], [2.162, 2.162, -5.35], [-2.162, 2.162, -5.35], [-10.809, 8.647, -3.822], [-2.162, 8.647, -3.822], [-6.486, 8.647, -3.822], [2.162, 4.324, -3.822], [-2.162, 4.324, -3.822], [-4.324, 8.647, -2.293], [0.0, 4.324, -2.293], [-4.324, 4.324, -2.293], [-8.647, 8.647, -2.293], [4.324, 4.324, -2.293], [-8.647, 6.486, -0.764], [0.0, 6.486, -0.764], [-4.324, 6.486, -0.764], [-8.647, 10.809, -0.764], [0.0, 2.162, -0.764], [-2.162, 6.486, 0.764], [2.162, 2.162, 0.764], [-2.162, 2.162, 0.764], [-6.486, 6.486, 0.764], [-6.486, 10.809, 0.764], [-2.162, 8.647, 2.293], [2.162, 4.324, 2.293], [-2.162, 4.324, 2.293], [-6.486, 8.647, 2.293], [-10.809, 8.647, 2.293], [0.0, 4.324, 3.822], [-8.647, 8.647, 3.822], [4.324, 4.324, 3.822], [-4.324, 4.324, 3.822], [-4.324, 8.647, 3.822], [0.0, 6.486, 5.35], [-8.647, 10.809, 5.35], [0.0, 2.162, 5.35], [-4.324, 6.486, 5.35], [-8.647, 6.486, 5.35], [2.159, 2.193, 6.827], [-6.475, 6.458, 6.887], [-6.478, 10.794, 6.851], [-2.172, 2.174, 6.885], [-2.162, 6.465, 6.916], [-10.848, 8.676, 8.293], [2.087, 4.308, 8.387], [-2.169, 4.289, 8.476], [-2.156, 8.636, 8.464], [-6.398, 8.647, 8.385], [-8.697, 12.963, 9.81], [-8.652, 8.712, 9.699], [-0.01, 4.19, 10.025], [-4.341, 4.256, 10.028], [-4.285, 8.671, 10.06], [0.1, 6.356, 11.574], [-0.013, 1.948, 11.597], [-8.734, 6.744, 11.412], [-8.507, 10.804, 11.303], [-4.224, 6.434, 11.551], [-11.228, 8.465, 13.085], [-6.449, 7.42, 13.398], [2.124, 5.285, 13.823], [-1.962, 6.072, 13.847], [-2.708, 8.904, 13.821], [-5.741, 10.222, 13.902], [-9.804, 11.027, 13.734], [-3.468, 3.524, 14.275], [-0.503, 3.524, 14.207], [-0.388, -0.19, 15.933], [0.012, 6.033, 16.375], [-7.984, 10.001, 15.792], [-4.392, 9.418, 16.299], [-10.24, 8.008, 16.174], [-1.855, 3.703, 16.753], [-5.223, 4.642, 16.344], [1.382, 2.151, 15.982], [-2.968, 6.629, 16.868], [-6.55, 7.36, 16.548], [-1.233, 6.448, 19.226], [1.962, 4.789, 18.281], [-4.98, 7.262, 19.094], [-8.548, 7.766, 18.671], [-11.911, 8.348, 18.647], [-3.74, 4.515, 18.97], [0.015, 2.433, 18.668], [-6.931, 4.906, 18.811], [-6.434, 9.925, 18.369], [-9.701, 10.558, 18.282], [-1.91, 2.984, 20.852], [1.802, 2.33, 21.025], [-4.861, 4.789, 21.732], [-4.075, 9.998, 21.391], [-7.728, 10.197, 21.114], [0.59, 4.95, 21.08], [-0.446, 0.249, 21.307], [-3.08, 7.284, 21.467], [-6.093, 7.658, 21.898], [-10.06, 8.2, 21.376]]}}], "notes_on_the_results": {"notes": ["in cells 1, 2, 3 and 4 the two interfaces together are rich in the semiconductor's anions, as the search could choose among a face's endings and add atoms; a real contact with fewer to draw on could have another barrier", "in all of its cells the two crystals have mixed, so the interface isn't abrupt: the barrier there is that of the mixed layer found, and not of the contact's own crystal and face, and the interface energy includes the heat of that reaction, as far as this thin cell and short search let it go", "the search could add or remove atoms at the chemical potentials given, as if from a reservoir, and the interface energy includes what that gained; had the two crystals been their only source, with pure elements left over, the same cells would give 0.24 J/m², or less if those elements reacted in turn", "the calculated gap is 0.2 to 0.4 eV narrower than the measured one"]}, "run_times": ["structure search with the learned potential PET-MAD, 5 runs (142 to 178 atoms): 549 to 1,221 s each on 16 vCPUs (AMD EPYC).", "r²SCAN relaxation in our DFT code, 3 runs (169 to 178 atoms): 192 to 407 s each on 60 vCPUs (AMD EPYC).", "r²SCAN single point in our DFT code (169 atoms): 1,168 s on 60 vCPUs (Intel Xeon).", "r²SCAN single point in our DFT code, 3 runs (146 to 178 atoms): 79 to 197 s each on 60 vCPUs (AMD EPYC).", "r²SCAN relaxation in our DFT code (146 atoms): 251 s on 16 vCPUs (AMD EPYC)."]}